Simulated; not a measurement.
{"material": "amorphous Y₀.₆Al₀.₄O₀.₉₁N₀.₃₉ on Si", "family": "amorphous insulators on silicon, germanium and other cubic channels", "design": {"channel": "Si", "host": "Y", "guest": "Al", "share": 0.4, "nitrogen": 0.3}, "what": "one periodic stack of amorphous Y₀.₆Al₀.₄O₀.₉₁N₀.₃₉ and Si(001), with two interfaces", "formula": "Al21Y32N25O58Si88", "method": "A stack is periodic, with two abrupt interfaces on Si(001), and has no native oxide, interlayer, hydrogen or fixed charge. The insulator has just enough extra anions to take the electrons of the faces' cut bonds. The insulator was melted and quenched between the faces by the learned potential PET-MAD, with every mass set to 25 u, under restraints that keep the channel whole, its back bonds free of anions, the anions apart and the film unpolarised. Then r²SCAN relaxed it for up to about eight steps at one k-point, with the channel's inner planes held, and lined up the two sides by the potentials at their atoms. The insulator's edges are medians over 6 cells of the glass alone, which PET-MAD quenched and r²SCAN relaxed. They are from PBE0 with 1/ε∞ of exact exchange, in one snapshot of PET-MAD's zero-point and 300 K vibrations. The channel's edges are HSE06's at r²SCAN's lattice, with the valence edge raised as spin–orbit coupling raises r²SCAN's. The code is our DFT code, but for the channel's lattice and spin–orbit shift and the glass's ε∞, which are VASP's.", "check_against_measurements": {"summary": "This method failed its check, against internal photoemission from one group on 12 channels and photoemission from seven groups on silicon. Between channels, a change in the insulator's conduction edge over the channel's valence edge was 0.68 eV off (root mean square), where 0.5 was allowed and predicting no change gives 0.70. A change of insulator was 0.69 eV off for electrons, against 0.64, and 0.87 for holes, against 0.92. Without silica, both were about twice as far off as predicting no change. Against internal photoemission, the conduction edges of insulators other than silica lay 0.5 eV too low on silicon, on average, and 0.5 eV too high on germanium. Barriers for holes were 0.7 eV too high on average, and Al₂O₃'s and HfO₂'s on silicon 0.9 to 2.3 eV too high. Nine of the alloy channels weren't compared, SiGe among them. The channel's gap, which the barrier for electrons subtracts, is unchecked, as are the density, the permittivity and the bonds.", "properties": {}}, "caveats": ["The potential feels no long-range field, and it sets where the ions near the interface end up, and so the interface's dipole. Melting eight pairs again in r²SCAN moved their mean barriers by up to 0.7 eV, and the standard errors leave that out.", "A stack has a gap if r²SCAN gives it over 0.3 eV at its one k-point. The others are averaged in, and the mean is unsound if they are the majority.", "By our own rule, a cell is partly crystallised if its cations' strongest Bragg peak is over half a perfect crystal's. Glassy ones have 0.15 to 0.4 of it, and some lie between.", "The hybrid's gaps of these glasses can miss those of real films by about 2 eV either way. Silica's is 9.9 eV against a measured 8.9 (Afanas'ev and Stesmans, 2000)."], "against_photoemission": "This very pair wasn't compared. In the check's Y₂O₃ on Si, the insulator's conduction edge over the channel's valence edge is 0.13 eV below the median of 2 series of measurements (whose values span 0.4 eV), and the barrier for holes is 0.14 eV below the median of 2 series of measurements (whose values span 0.8 eV). Nitrogen moves the valence edge, and this design may miss by another amount.", "this_stack": {"electron_barrier_ev": 1.289, "hole_barrier_ev": 1.878, "r2scan_gap_at_one_k_point_ev": 1.056}, "mean_of_all_stacks": {"electron_barrier_ev": 1.433, "hole_barrier_ev": 1.738, "percent_with_a_gap": 60.0}, "partly_crystallised": false, "strongest_bragg_peak_of_the_cations": 0.253, "mean_atom_of_the_channel_faces": {"bonds_to_insulator_anions": 2.0, "bonds_to_insulator_cations": 0.25, "bonds_along_the_face": 0.0, "share_with_under_four_bonds": 0.0}, "largest_force_left_ev_angstrom": 0.131, "quench_ps": 13.8, "structure_from_learned_potential": {"lattice_angstrom": [[10.88, 0.0, 0.0], [0.0, 10.88, 0.0], [0.0, 0.0, 31.37]], "sites_fractional": [["Si", 0.0419, 0.0175, 0.4398], ["Si", 0.2432, 0.2224, 0.4356], ["Si", 0.9677, 0.4995, 0.4363], ["Si", 0.2735, 0.7543, 0.4232], ["Si", 0.4701, 0.9867, 0.434], ["Si", 0.7806, 0.2641, 0.4331], ["Si", 0.5124, 0.5148, 0.4315], ["Si", 0.7101, 0.7512, 0.439], ["Si", 0.1247, 0.3807, 0.3968], ["Si", 0.3712, 0.1244, 0.3873], ["Si", 0.1217, 0.872, 0.3902], ["Si", 0.3827, 0.6163, 0.3837], ["Si", 0.6269, 0.3677, 0.3919], ["Si", 0.8935, 0.1223, 0.3931], ["Si", 0.6198, 0.8868, 0.3912], ["Si", 0.8608, 0.6372, 0.3931], ["Si", 0.0068, 0.2538, 0.3488], ["Si", 0.247, 0.9966, 0.346], ["Si", 0.9943, 0.7481, 0.3479], ["Si", 0.2457, 0.4929, 0.3469], ["Si", 0.5009, 0.2497, 0.3468], ["Si", 0.7566, 0.004, 0.3491], ["Si", 0.5046, 0.7558, 0.3455], ["Si", 0.7478, 0.5017, 0.3483], ["Si", 0.125, 0.125, 0.3035], ["Si", 0.375, 0.375, 0.3035], ["Si", 0.125, 0.625, 0.3035], ["Si", 0.375, 0.875, 0.3035], ["Si", 0.625, 0.125, 0.3035], ["Si", 0.875, 0.375, 0.3035], ["Si", 0.625, 0.625, 0.3035], ["Si", 0.875, 0.875, 0.3035], ["Si", 0.0, 0.0, 0.2601], ["Si", 0.25, 0.25, 0.2601], ["Si", 0.0, 0.5, 0.2601], ["Si", 0.25, 0.75, 0.2601], ["Si", 0.5, 0.0, 0.2601], ["Si", 0.75, 0.25, 0.2601], ["Si", 0.5, 0.5, 0.2601], ["Si", 0.75, 0.75, 0.2601], ["Si", 0.125, 0.375, 0.2168], ["Si", 0.375, 0.125, 0.2168], ["Si", 0.125, 0.875, 0.2168], ["Si", 0.375, 0.625, 0.2168], ["Si", 0.625, 0.375, 0.2168], ["Si", 0.875, 0.125, 0.2168], ["Si", 0.625, 0.875, 0.2168], ["Si", 0.875, 0.625, 0.2168], ["Si", 0.0, 0.25, 0.1734], ["Si", 0.25, 0.0, 0.1734], ["Si", 0.0, 0.75, 0.1734], ["Si", 0.25, 0.5, 0.1734], ["Si", 0.5, 0.25, 0.1734], ["Si", 0.75, 0.0, 0.1734], ["Si", 0.5, 0.75, 0.1734], ["Si", 0.75, 0.5, 0.1734], ["Si", 0.125, 0.125, 0.1301], ["Si", 0.375, 0.375, 0.1301], ["Si", 0.125, 0.625, 0.1301], ["Si", 0.375, 0.875, 0.1301], ["Si", 0.625, 0.125, 0.1301], ["Si", 0.875, 0.375, 0.1301], ["Si", 0.625, 0.625, 0.1301], ["Si", 0.875, 0.875, 0.1301], ["Si", 0.9988, 0.9997, 0.0861], ["Si", 0.2463, 0.2541, 0.0867], ["Si", 0.9936, 0.5074, 0.086], ["Si", 0.2526, 0.749, 0.0859], ["Si", 0.5004, 0.9981, 0.0866], ["Si", 0.7466, 0.2513, 0.0875], ["Si", 0.4972, 0.5036, 0.0846], ["Si", 0.7497, 0.7503, 0.083], ["Si", 0.1197, 0.382, 0.0444], ["Si", 0.3679, 0.1216, 0.0456], ["Si", 0.1334, 0.8817, 0.0434], ["Si", 0.3683, 0.6222, 0.0384], ["Si", 0.6276, 0.3789, 0.043], ["Si", 0.8648, 0.1212, 0.0446], ["Si", 0.6179, 0.8736, 0.0396], ["Si", 0.8732, 0.6257, 0.0364], ["Si", 0.9826, 0.2599, 0.0065], ["Si", 0.2764, 0.9825, 0.9967], ["Si", 0.0261, 0.7483, 1.0], ["Si", 0.212, 0.5217, 0.995], ["Si", 0.4991, 0.242, 0.0067], ["Si", 0.7197, 0.0263, 0.9971], ["Si", 0.474, 0.7659, 0.9951], ["Si", 0.777, 0.4604, 0.9939], ["O", 0.3357, 0.2434, 0.4786], ["N", 0.497, 0.0166, 0.8986], ["Y", 0.2267, 0.7294, 0.6819], ["Y", 0.2351, 0.2986, 0.8164], ["Y", 0.7326, 0.7759, 0.7377], ["Y", 0.0589, 0.7662, 0.5038], ["Y", 0.8273, 0.5708, 0.6402], ["N", 0.8702, 0.3816, 0.4487], ["Y", 0.8822, 0.4059, 0.52], ["O", 0.2406, 0.458, 0.9481], ["Y", 0.389, 0.644, 0.5913], ["Y", 0.9018, 0.402, 0.9082], ["O", 0.0489, 0.3081, 0.79], ["O", 0.2917, 0.8293, 0.8865], ["N", 0.0848, 0.3515, 0.5256], ["N", 0.6029, 0.0188, 0.6487], ["O", 0.1861, 0.957, 0.8032], ["N", 0.6774, 0.9926, 0.5608], ["O", 0.9586, 0.9298, 0.8729], ["Y", 0.2018, 0.952, 0.5924], ["Al", 0.5419, 0.6125, 0.7053], ["O", 0.4293, 0.3008, 0.9655], ["Al", 0.4215, 0.4379, 0.6703], ["O", 0.3545, 0.0995, 0.7344], ["Al", 0.739, 0.7353, 0.8303], ["O", 0.9948, 0.8006, 0.7349], ["O", 0.6533, 0.4244, 0.5248], ["Y", 0.5416, 0.2643, 0.4996], ["O", 0.1246, 0.6424, 0.9798], ["O", 0.6141, 0.624, 0.4452], ["O", 0.6956, 0.2534, 0.6328], ["O", 0.4303, 0.5348, 0.8791], ["Y", 0.9587, 0.047, 0.9253], ["Y", 0.014, 0.5355, 0.8122], ["O", 0.2442, 0.9213, 0.5201], ["O", 0.2458, 0.0428, 0.9469], ["O", 0.5482, 0.9154, 0.7553], ["O", 0.8751, 0.1045, 0.6635], ["N", 0.0967, 0.7273, 0.8394], ["O", 0.5202, 0.2209, 0.5712], ["O", 0.9849, 0.8357, 0.9598], ["O", 0.8541, 0.6614, 0.8012], ["N", 0.5593, 0.651, 0.762], ["N", 0.221, 0.5661, 0.5598], ["Y", 0.4211, 0.5532, 0.8097], ["Al", 0.9525, 0.2482, 0.8334], ["N", 0.1632, 0.1025, 0.4589], ["O", 0.8557, 0.7796, 0.6296], ["Al", 0.2273, 0.999, 0.7514], ["O", 0.7732, 0.7248, 0.885], ["O", 0.3382, 0.8077, 0.6292], ["Al", 0.4824, 0.1599, 0.8634], ["O", 0.0168, 0.0917, 0.5715], ["Y", 0.9813, 0.9582, 0.6907], ["Y", 0.211, 0.2466, 0.9292], ["Y", 0.6686, 0.8269, 0.614], ["O", 0.2492, 0.7079, 0.4744], ["Al", 0.9786, 0.6477, 0.7155], ["Y", 0.3312, 0.2534, 0.6096], ["O", 0.2932, 0.0784, 0.6453], ["Y", 0.9649, 0.742, 0.8982], ["O", 0.8724, 0.3894, 0.8407], ["Al", 0.2511, 0.1603, 0.693], ["O", 0.8224, 0.628, 0.7062], ["O", 0.3346, 0.2256, 0.872], ["O", 0.8195, 0.2422, 0.5563], ["N", 0.0143, 0.5745, 0.4812], ["Al", 0.5891, 0.9115, 0.5181], ["Al", 0.7169, 0.3341, 0.6866], ["Y", 0.9326, 0.2248, 0.7383], ["Y", 0.6145, 0.4053, 0.5932], ["N", 0.8868, 0.3561, 0.9806], ["O", 0.2798, 0.8721, 0.7221], ["Al", 0.0983, 0.4558, 0.5761], ["N", 0.8916, 0.3692, 0.6812], ["O", 0.9738, 0.9485, 0.4803], ["Y", 0.4897, 0.2508, 0.7449], ["Al", 0.2348, 0.8228, 0.8331], ["N", 0.6458, 0.6159, 0.5933], ["Al", 0.7233, 0.0792, 0.6846], ["O", 0.7727, 0.8773, 0.8033], ["O", 0.444, 0.4709, 0.4753], ["O", 0.2574, 0.1392, 0.5541], ["N", 0.4779, 0.7747, 0.5354], ["N", 0.3138, 0.3165, 0.6846], ["Y", 0.8452, 0.0646, 0.5265], ["Al", 0.6239, 0.1146, 0.5998], ["Y", 0.6255, 0.6319, 0.5205], ["O", 0.5339, 0.1566, 0.81], ["Y", 0.5313, 0.4332, 0.9248], ["O", 0.5795, 0.7726, 0.8391], ["N", 0.0305, 0.2263, 0.8862], ["Al", 0.3559, 0.8204, 0.5003], ["N", 0.6946, 0.2041, 0.7253], ["N", 0.7467, 0.0086, 0.9425], ["N", 0.1244, 0.3144, 0.6119], ["O", 0.7185, 0.4851, 0.9456], ["O", 0.0253, 0.5474, 0.8963], ["O", 0.5888, 0.7568, 0.6796], ["Y", 0.4551, 0.9294, 0.6883], ["Al", 0.0134, 0.7551, 0.62], ["Y", 0.2293, 0.5966, 0.8916], ["O", 0.3913, 0.3745, 0.7829], ["O", 0.1008, 0.8705, 0.6467], ["O", 0.3815, 0.592, 0.6839], ["O", 0.3513, 0.7488, 0.8039], ["N", 0.3785, 0.8779, 0.9755], ["O", 0.0632, 0.1752, 0.9736], ["Al", 0.3554, 0.9412, 0.9199], ["O", 0.7867, 0.9668, 0.721], ["Al", 0.5008, 0.7924, 0.7884], ["O", 0.7205, 0.1881, 0.4743], ["Y", 0.6179, 0.8303, 0.9073], ["Y", 0.1014, 0.4269, 0.6791], ["Al", 0.6123, 0.1096, 0.9284], ["Y", 0.9827, 0.8744, 0.806], ["Y", 0.9134, 0.2473, 0.6182], ["O", 0.4236, 0.4389, 0.6128], ["O", 0.3772, 0.8582, 0.442], ["O", 0.2165, 0.4853, 0.8345], ["N", 0.7109, 0.8103, 0.4893], ["Y", 0.695, 0.0548, 0.7838], ["O", 0.5934, 0.2461, 0.8973], ["N", 0.4737, 0.0246, 0.488], ["O", 0.6036, 0.1394, 0.9857], ["Y", 0.2157, 0.4858, 0.495], ["N", 0.0491, 0.6236, 0.658], ["O", 0.8771, 0.1356, 0.8008], ["O", 0.0726, 0.5405, 0.7414], ["Al", 0.2927, 0.0783, 0.5016], ["O", 0.539, 0.7033, 0.9532], ["O", 0.9331, 0.4837, 0.5861], ["N", 0.109, 0.0993, 0.7215], ["N", 0.5872, 0.4477, 0.6867], ["Al", 0.112, 0.2178, 0.5578], ["O", 0.0572, 0.8017, 0.5692]]}, "structure_after_r2scan": {"lattice_angstrom": [[10.88, 0.0, 0.0], [0.0, 10.88, 0.0], [0.0, 0.0, 31.37]], "sites_fractional": [["Si", 0.0405, 0.0157, 0.4399], ["Si", 0.2428, 0.2198, 0.4356], ["Si", 0.9694, 0.4978, 0.4368], ["Si", 0.2748, 0.7511, 0.4237], ["Si", 0.4711, 0.9831, 0.4345], ["Si", 0.7815, 0.2639, 0.4337], ["Si", 0.512, 0.513, 0.4309], ["Si", 0.7104, 0.7465, 0.4386], ["Si", 0.1256, 0.3795, 0.3976], ["Si", 0.3718, 0.1224, 0.3878], ["Si", 0.1217, 0.8693, 0.3911], ["Si", 0.3832, 0.6152, 0.3831], ["Si", 0.6271, 0.3654, 0.3922], ["Si", 0.8937, 0.1221, 0.3934], ["Si", 0.6218, 0.8847, 0.3915], ["Si", 0.8623, 0.6349, 0.3935], ["Si", 0.0067, 0.2534, 0.3488], ["Si", 0.2466, 0.9954, 0.3461], ["Si", 0.9941, 0.7468, 0.3477], ["Si", 0.245, 0.4919, 0.3468], ["Si", 0.5006, 0.2488, 0.3467], ["Si", 0.7568, 0.004, 0.3489], ["Si", 0.5047, 0.7562, 0.3454], ["Si", 0.7475, 0.5009, 0.3483], ["Si", 0.125, 0.125, 0.3035], ["Si", 0.375, 0.375, 0.3035], ["Si", 0.125, 0.625, 0.3035], ["Si", 0.375, 0.875, 0.3035], ["Si", 0.625, 0.125, 0.3035], ["Si", 0.875, 0.375, 0.3035], ["Si", 0.625, 0.625, 0.3035], ["Si", 0.875, 0.875, 0.3035], ["Si", 0.0, 0.0, 0.2601], ["Si", 0.25, 0.25, 0.2601], ["Si", 0.0, 0.5, 0.2601], ["Si", 0.25, 0.75, 0.2601], ["Si", 0.5, 0.0, 0.2601], ["Si", 0.75, 0.25, 0.2601], ["Si", 0.5, 0.5, 0.2601], ["Si", 0.75, 0.75, 0.2601], ["Si", 0.125, 0.375, 0.2168], ["Si", 0.375, 0.125, 0.2168], ["Si", 0.125, 0.875, 0.2168], ["Si", 0.375, 0.625, 0.2168], ["Si", 0.625, 0.375, 0.2168], ["Si", 0.875, 0.125, 0.2168], ["Si", 0.625, 0.875, 0.2168], ["Si", 0.875, 0.625, 0.2168], ["Si", 0.0, 0.25, 0.1734], ["Si", 0.25, 0.0, 0.1734], ["Si", 0.0, 0.75, 0.1734], ["Si", 0.25, 0.5, 0.1734], ["Si", 0.5, 0.25, 0.1734], ["Si", 0.75, 0.0, 0.1734], ["Si", 0.5, 0.75, 0.1734], ["Si", 0.75, 0.5, 0.1734], ["Si", 0.125, 0.125, 0.1301], ["Si", 0.375, 0.375, 0.1301], ["Si", 0.125, 0.625, 0.1301], ["Si", 0.375, 0.875, 0.1301], ["Si", 0.625, 0.125, 0.1301], ["Si", 0.875, 0.375, 0.1301], ["Si", 0.625, 0.625, 0.1301], ["Si", 0.875, 0.875, 0.1301], ["Si", 0.9985, 0.0002, 0.0866], ["Si", 0.2468, 0.2544, 0.0872], ["Si", 0.9935, 0.5078, 0.0861], ["Si", 0.2532, 0.7488, 0.0864], ["Si", 0.5003, 0.9983, 0.0869], ["Si", 0.7465, 0.2511, 0.0873], ["Si", 0.4977, 0.5024, 0.0847], ["Si", 0.7501, 0.7499, 0.0837], ["Si", 0.1223, 0.3837, 0.0452], ["Si", 0.3664, 0.1209, 0.0461], ["Si", 0.1337, 0.8823, 0.0447], ["Si", 0.3697, 0.6227, 0.039], ["Si", 0.627, 0.3783, 0.0422], ["Si", 0.8675, 0.1226, 0.0443], ["Si", 0.6202, 0.8742, 0.0405], ["Si", 0.8714, 0.6255, 0.0365], ["Si", 0.9861, 0.2634, 0.0071], ["Si", 0.2765, 0.9804, 0.9975], ["Si", 0.0254, 0.75, 0.0018], ["Si", 0.2128, 0.5247, 0.9958], ["Si", 0.4992, 0.2381, 0.0069], ["Si", 0.7213, 0.026, 0.9975], ["Si", 0.477, 0.7663, 0.9966], ["Si", 0.778, 0.4594, 0.9933], ["O", 0.3343, 0.2413, 0.4788], ["N", 0.4985, 0.0069, 0.8992], ["Y", 0.2362, 0.7242, 0.6808], ["Y", 0.2328, 0.2942, 0.8182], ["Y", 0.7426, 0.7605, 0.7427], ["Y", 0.0572, 0.7678, 0.5026], ["Y", 0.832, 0.5659, 0.6402], ["N", 0.8703, 0.3812, 0.4498], ["Y", 0.8879, 0.4094, 0.5209], ["O", 0.2449, 0.4619, 0.949], ["Y", 0.3989, 0.6321, 0.5924], ["Y", 0.9111, 0.4068, 0.908], ["O", 0.0502, 0.3039, 0.7897], ["O", 0.2825, 0.8211, 0.8894], ["N", 0.0846, 0.3459, 0.5259], ["N", 0.6085, 0.0101, 0.6503], ["O", 0.2051, 0.9587, 0.8044], ["N", 0.6792, 0.9869, 0.5618], ["O", 0.979, 0.9397, 0.8754], ["Y", 0.2143, 0.9413, 0.5929], ["Al", 0.5454, 0.6031, 0.7065], ["O", 0.4287, 0.2931, 0.965], ["Al", 0.4287, 0.4276, 0.6705], ["O", 0.3664, 0.0885, 0.7317], ["Al", 0.7555, 0.7333, 0.8339], ["O", 0.9989, 0.7955, 0.7374], ["O", 0.6466, 0.4204, 0.5231], ["Y", 0.5404, 0.2587, 0.499], ["O", 0.1225, 0.6436, 0.9811], ["O", 0.616, 0.6192, 0.4452], ["O", 0.6985, 0.2446, 0.6352], ["O", 0.4361, 0.5225, 0.8786], ["Y", 0.9641, 0.0501, 0.9287], ["Y", 0.0135, 0.5392, 0.8116], ["O", 0.2464, 0.9165, 0.5192], ["O", 0.246, 0.0384, 0.9476], ["O", 0.5581, 0.9044, 0.7598], ["O", 0.8824, 0.0975, 0.6664], ["N", 0.0939, 0.7331, 0.8358], ["O", 0.5234, 0.2116, 0.5718], ["O", 0.9865, 0.8413, 0.9624], ["O", 0.8388, 0.6421, 0.7994], ["N", 0.5553, 0.6425, 0.7627], ["N", 0.236, 0.5466, 0.5615], ["Y", 0.4234, 0.5399, 0.8088], ["Al", 0.9567, 0.2465, 0.8339], ["N", 0.1639, 0.0991, 0.4584], ["O", 0.8631, 0.7735, 0.6284], ["Al", 0.2399, 0.9917, 0.7512], ["O", 0.7951, 0.7288, 0.8877], ["O", 0.3438, 0.7994, 0.6278], ["Al", 0.4831, 0.1502, 0.8631], ["O", 0.008, 0.0927, 0.5707], ["Y", 0.9868, 0.9467, 0.6915], ["Y", 0.2186, 0.2447, 0.9304], ["Y", 0.6733, 0.8186, 0.6148], ["O", 0.2495, 0.703, 0.4746], ["Al", 0.9878, 0.6453, 0.7153], ["Y", 0.3329, 0.2492, 0.6088], ["O", 0.2923, 0.0739, 0.6432], ["Y", 0.9873, 0.7501, 0.8992], ["O", 0.876, 0.3861, 0.8416], ["Al", 0.2578, 0.1506, 0.692], ["O", 0.8317, 0.6249, 0.7057], ["O", 0.3374, 0.219, 0.8723], ["O", 0.8111, 0.2494, 0.5586], ["N", 0.0144, 0.5736, 0.4822], ["Al", 0.5912, 0.9064, 0.5186], ["Al", 0.7216, 0.3255, 0.6884], ["Y", 0.9375, 0.2149, 0.7382], ["Y", 0.6266, 0.3921, 0.591], ["N", 0.8905, 0.3583, 0.9806], ["O", 0.2908, 0.8612, 0.7235], ["Al", 0.1044, 0.4468, 0.5766], ["N", 0.8959, 0.3621, 0.6819], ["O", 0.9714, 0.9516, 0.4812], ["Y", 0.4953, 0.2444, 0.745], ["Al", 0.2384, 0.8196, 0.8339], ["N", 0.6549, 0.6069, 0.5932], ["Al", 0.7299, 0.0695, 0.6861], ["O", 0.7909, 0.8737, 0.8067], ["O", 0.4398, 0.4707, 0.4741], ["O", 0.2564, 0.1321, 0.5539], ["N", 0.4802, 0.7694, 0.5364], ["N", 0.3174, 0.3083, 0.6842], ["Y", 0.8413, 0.0697, 0.5263], ["Al", 0.6247, 0.1064, 0.6013], ["Y", 0.6267, 0.6276, 0.5204], ["O", 0.5383, 0.1476, 0.8102], ["Y", 0.5361, 0.4219, 0.9241], ["O", 0.5962, 0.7662, 0.8414], ["N", 0.0404, 0.2307, 0.8861], ["Al", 0.3579, 0.8139, 0.501], ["N", 0.7029, 0.1942, 0.7272], ["N", 0.7492, 0.006, 0.9432], ["N", 0.1252, 0.3065, 0.6123], ["O", 0.72, 0.4827, 0.9448], ["O", 0.0349, 0.5512, 0.8948], ["O", 0.5968, 0.7459, 0.681], ["Y", 0.4724, 0.9164, 0.6934], ["Al", 0.0209, 0.7475, 0.6194], ["Y", 0.2402, 0.5916, 0.8906], ["O", 0.3905, 0.3607, 0.7837], ["O", 0.1065, 0.8644, 0.6463], ["O", 0.3881, 0.5835, 0.6818], ["O", 0.3604, 0.7406, 0.8102], ["N", 0.3786, 0.8755, 0.9775], ["O", 0.0691, 0.1803, 0.9743], ["Al", 0.3562, 0.9328, 0.9211], ["O", 0.7899, 0.9542, 0.7222], ["Al", 0.5088, 0.7813, 0.7926], ["O", 0.7226, 0.1873, 0.4751], ["Y", 0.6318, 0.8265, 0.9098], ["Y", 0.105, 0.4206, 0.6795], ["Al", 0.6127, 0.1024, 0.9284], ["Y", 0.9946, 0.8981, 0.8074], ["Y", 0.9151, 0.238, 0.6189], ["O", 0.4374, 0.4276, 0.6137], ["O", 0.3809, 0.8526, 0.4426], ["O", 0.2201, 0.485, 0.8331], ["N", 0.7098, 0.8051, 0.4891], ["Y", 0.7011, 0.0463, 0.7851], ["O", 0.5948, 0.2366, 0.8969], ["N", 0.4748, 0.021, 0.4885], ["O", 0.6027, 0.1346, 0.986], ["Y", 0.2189, 0.481, 0.4954], ["N", 0.0571, 0.6196, 0.6589], ["O", 0.888, 0.1252, 0.8024], ["O", 0.0767, 0.5359, 0.7418], ["Al", 0.2923, 0.0735, 0.5012], ["O", 0.5437, 0.706, 0.9547], ["O", 0.9425, 0.4853, 0.5867], ["N", 0.118, 0.0888, 0.7225], ["N", 0.5894, 0.4358, 0.6913], ["Al", 0.112, 0.2115, 0.5579], ["O", 0.07, 0.7897, 0.5689]]}, "definitions": "The barrier for holes is the channel's valence edge less the insulator's, and that for electrons is the insulator's conduction edge less the channel's. By our own rule, the glass's valence edge passes over one filled level for every 20 anions, which in oxides usually puts it 0.2 to 0.7 eV under the highest, and with nitrogen can put it further. Its conduction edge passes over up to as many empty levels that are spread over fewer than ten atoms.", "run_times": ["r²SCAN and HSE06 on the channel's crystal in our DFT code (8 atoms): 26 s on 16 vCPUs (Intel Xeon).", "melt, quench and vibrations of the glass with PET-MAD, 6 runs (115 atoms): 888 to 2,512 s each on 4 vCPUs (AMD EPYC, Intel Xeon).", "r²SCAN relaxation of the glass in our DFT code, 6 runs (115 atoms): 103 to 400 s each on 16 vCPUs (AMD EPYC, Intel Xeon).", "levels of the glass in our DFT code, once with HSE06 and twice with dielectric-dependent PBE0, 6 runs (115 atoms): 204 to 385 s each on 16 vCPUs (AMD EPYC, Intel Xeon).", "melt and quench of the insulator on the channel with PET-MAD, 10 runs (224 atoms): 1,008 to 1,258 s each on 16 vCPUs (AMD EPYC).", "r²SCAN relaxation of the stack in our DFT code, 10 runs (224 atoms): 82 to 234 s each on 16 vCPUs (AMD EPYC, Intel Xeon)."]}